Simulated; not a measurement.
{"formula": "Y6Ag2Al", "space_group": "Immm", "property": "plasma frequency and Fermi velocity", "method": {"name": "r²SCAN", "program": "The DFT code and BoltzTraP2 26.3.1", "known_error": "In our tests on 28 metals, its plasma frequencies missed the measured ones by 13% in the median and were mostly too high, most of all in the magnets Fe and FeSn, at 1.7 and 2.6 times the measured."}, "notes": ["BoltzTraP2 interpolated the bands from 1245 irreducible k-points. The sums over the Fermi surface are at 300 K, without spin–orbit coupling. The plasma frequency is Drude's, unscreened. All electrons are taken to have one mean free path λ, which isn't calculated. Correlations that make electrons heavier are left out.", "These are the figures of the magnetic order that is given, and can change much with that order."], "caution": "The crystal's structure or ground state is in some doubt; see the notes after the results.", "structure": {"cell": {"a": 9.863, "b": 9.897, "c": 10.178}, "sites": [["Y", "8l", 0, 0.2176, 0.1738], ["Y", "8m", 0.3036, 0, 0.2417], ["Y", "8n", 0.3207, 0.2711, 0], ["Ag", "4e", 0.1466, 0, 0], ["Ag", "4i", 0, 0, 0.3675], ["Al", "2b", 0, 0.5, 0.5], ["Al", "2d", 0.5, 0, 0.5]], "relaxed_in": "r²SCAN", "starting_structure": "a calculated one from the Alexandria database"}, "values": {"plasma_frequency_eV": 1.63, "rms_fermi_velocity_1e5_m_per_s": 1.83, "resistivity_times_mean_free_path_1e-16_ohm_m2": 37.2, "lowest_plasma_frequency_eV": 1.52, "highest_plasma_frequency_eV": 1.8, "resistivity_times_mean_free_path_along_best_axis_1e-16_ohm_m2": 32.2, "resistivity_times_mean_free_path_along_worst_axis_1e-16_ohm_m2": 40.5, "spin_polarisation_of_current_percent": -5}, "ground_state": {"method": "r²SCAN", "program": "dft", "energy_above_hull_meV_per_atom": 41, "magnetic_order": "ferromagnetic", "kind_of_order_is_decided_in_this_method": false}, "notes_on_the_results": {"notes": ["The plasma frequency is 1.80 eV along b, 1.54 along c and 1.52 along a, with a root mean square of 1.63.", "The resistivity times λ is 32.2 × 10⁻¹⁶ Ω m² along b, 40.3 along c and 40.5 along a, with a harmonic mean of 37.2.", "The mean plasma frequency is 1.12 eV for the majority spin and 1.18 eV for the minority spin, which add in squares. In these sums the two spins have 0.38 and 0.45 states per eV and atom, with root-mean-square velocities of 1.86 and 1.80 × 10⁵ m/s. With one relaxation time, the current's spin polarisation is 5%, in favour of the minority spin.", "The remaining notes are on the crystal's structure and ground state.", "The magnetic order is undecided, since the lowest states are too close to rank with confidence. DFT often gives a metal weak moments that the real one lacks, so this one's may not be real."]}, "run_times": {"this_property": ["r²SCAN single point with band energies, 10 runs (18 atoms, 192 k-points, spin-polarised): from 85 s (bands at 89 k-points) to 6.0 min (bands at 512 k-points) on 16 vCPUs, summing to 31 min.", "BoltzTraP2, band interpolation and Boltzmann transport, 5 runs (18 atoms): from 4 s (21 bands, 38 irreducible k-points) to 14 s (24 bands, 1,245 irreducible k-points) on 4 vCPUs (Intel Xeon), summing to 34 s.", "Together these used 8.3 vCPU-hours."]}}